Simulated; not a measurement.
{"formula": "ScTaO4", "space_group": "P2/c", "property": "point defect", "of": {"defect": "Sc on Ta's site"}, "method": {"name": "r²SCAN supercell at one k-point, searched from several starting structures in PBEsol, relaxed in VASP, given its energies by single points in our DFT code, corrected for its size, and set against HSE06's band edges, with VASP's changes of energy in a larger supercell of 240 atoms", "program": "VASP 6.6.1 for the supercells' structures, with our DFT code for their energies, our DFT code for the band edges and the permittivity, and pydefect 0.10.1 for the correction", "known_error": "This sort of defect wasn't checked systematically, but donors' levels deeper than 0.1 eV were 0.4 eV from measured ones on average, and anion vacancies' 0.6 eV, and localised holes were up to 0.8 eV too deep; formation energies were 0.5 eV off for Schottky and Frenkel pairs, nearly all in halides, and a like calculation of neutral oxygen vacancies was 0.8 eV off; those tests had no larger supercell. All those tests but the oxygen vacancies' had VASP's energies for the supercells, and not our DFT code's. The cells weren't relaxed again in our DFT code, which would usually change the energies only slightly. A capture's relaxation and emission peak are more sensitive to that."}, "notes": ["Charges from +4 to −2 were calculated, in a supercell of 96 atoms whose images lie 11.2 Å apart. There, at one mean-value k-point, away from Γ, VASP relaxed 53 defect structures with PBEsol, and then, with r²SCAN, the best at each charge that the defect held. A relaxation stops, often at its first step in the second functional, once it is predicted to gain under 4 meV more in the first or 8 meV in the second, and that gain is counted. One that runs out of steps may have up to 50 meV left. The size correction (after Kumagai and Oba) uses a static permittivity of 19 to 28 by axis.", "Where Sc has a partly filled d or f shell, its levels are less sure, since r²SCAN misplaces such a shell.", "The remaining notes are on the crystal's structure and ground state.", "In a wide-gap oxide of Ti, V, Nb, Ta, Mo or W, the gap in r²SCAN is typically 0 to 15% below the measured edge of absorption, by our tests."], "caution": "Some of these results are doubtful; see the notes after them.", "values": {"host_band_gap_eV": 5.8, "stable_charges": [3, 2, -1, -2], "further_charges_may_be_stable": true, "transition_levels": [{"charges": "+3/+2", "above_valence_band_eV": 0.56, "below_conduction_band_eV": 5.24}, {"charges": "+2/-1", "above_valence_band_eV": 0.96, "below_conduction_band_eV": 4.84}, {"charges": "-1/-2", "above_valence_band_eV": 1.51, "below_conduction_band_eV": 4.29, "kind": "hole localised at the defect"}], "formation_energy_with_fermi_level_at_valence_band_top_eV": {"+3": 1.2, "+2": 1.77, "0": null, "-1": 4.66, "-2": 6.17}, "formation_energy_with_fermi_level_in_mid_gap_eV": 0.36, "growth_for_these_energies": {"favours_the_defect": "most", "chemical_potentials_from_elements_at_0_K_eV": {"Sc": -7.99, "Ta": -8.49}, "in_equilibrium_with": ["O₂ gas at 1000 K and 1 bar", "solid Sc₂O₃ from the Materials Project"]}, "opposite_growth": {"chemical_potentials_from_elements_at_0_K_eV": {"Sc": -3.65, "Ta": -0.11}, "in_equilibrium_with": ["solid Ta₂O₅ (structure by analogy)", "solid Ta₄O₅ (structure by analogy)"], "adds_to_formation_energy_eV": 4.04}, "unpaired_electrons": {"+3": 1, "+2": 0, "-1": 1, "-2": 0}, "capture_of_a_carrier": {"charge_before": -1, "captures": "electron", "zero_phonon_line_eV": 4.29, "relaxation_energy_eV": 1.17, "mean_phonon_energy_meV": 58, "huang_rhys_factor": 20.3, "classical_barrier_to_nonradiative_capture_eV": 2.08, "emission_peak_if_radiative_eV": 3.12, "emission_width_at_300_K_eV": 0.68}}, "structure": {"cell": {"a": 4.806, "b": 5.69, "c": 5.111, "beta": 91.41}, "sites": [["Sc", "2e", 0, 0.177, 0.25], ["Ta", "2f", 0.5, 0.6777, 0.25], ["O", "4g", 0.2358, 0.1159, 0.5944], ["O", "4g", 0.2824, 0.3932, 0.0646]], "relaxed_in": "r²SCAN", "starting_structure": "a calculated one from the Materials Project"}, "ground_state": {"method": "r²SCAN", "program": "our DFT code", "energy_above_hull_meV_per_atom": 0, "magnetic_order": "none"}, "notes_on_the_results": {"notes": ["Aligned by the mean electrostatic potential, HSE06's valence-band top lies 0.70 eV below r²SCAN's, and its conduction-band bottom 0.45 eV above r²SCAN's, whose gap is 4.65 eV with the supercell's settings. These values leave out spin–orbit coupling, which hardly changes the ground state's gap. Unless it is said below, a deep level stays put while those edges move, so its depth changes by that edge's shift.", "The formation energies and levels are from single points in our DFT code with r²SCAN, at the same k-point, on the structures that VASP relaxed: the perfect cell's and the defect's at charges of +4, +3, +2, +1, 0, −1 and −2, and also as the trapped hole distorts it. The elements' energies are our DFT code's too, as the chemical potentials are. The structures, the spins, the orbitals that decide which states count, the changes in the larger supercell and the relaxation that follows a capture are VASP's. So are r²SCAN's own gap and band edges above, and the energy by which the perfect crystal traps a carrier, which therefore compares only roughly with the energies here.", "With r²SCAN, VASP also relaxed the states that are stable or nearly so in a larger supercell, of 240 atoms whose images lie 15.4 Å apart, and corrected them likewise. That changed their energies by +0.08 eV at +3, +0.04 eV at +2, −0.05 eV at 0, 0.00 eV at −1 with the hole trapped and +0.02 eV at −2. The results include those changes, while the structures, the relaxation that follows a capture and any other state's energy are the first cell's. Counting from the valence-band top, the first cell alone gave (+3/+2) at 0.60 eV; (+2/−1) unsettled at 0.98 eV; (−1/−2) at 1.48 eV.", "The level (+2/−1) is where those two charges cross, but the charge +1 may be stable between them, since its electron might trap itself in so polar a crystal, and no distortion that would trap it was calculated. At the level (−1/−2) the hole is localised on a single O (one with 3 Sc neighbours). Its energy is taken from the orbital that it empties, in the distorted cell with that orbital filled, since r²SCAN would spread it out, and moves with the valence-band top from r²SCAN to HSE06.", "At a charge of −2, it has 6 O at 2.00 to 2.22 Å, where Ta had 6 O at 1.89 to 2.14 Å. At a charge of +2, it has 6 O at 1.98 to 2.25 Å, where Ta had 6 O at 1.89 to 2.14 Å, and lies 0.4 Å off the site, and one O atom has moved 1.7 Å off its site. At a charge of +3, with one unpaired electron and 61% of the atoms' spin on one O, it has 6 O at 1.97 to 2.26 Å, where Ta had 6 O at 1.89 to 2.14 Å, and lies 0.4 Å off the site, and one O atom has moved 1.7 Å off its site. At a charge of −1 the defect has the localised hole. 76% of its orbital is on one O. The O's 3 bonds to Sc, of 1.99 to 2.03 Å, lengthen by 0.14 Å.", "At a charge of 0 it or the atoms near it can rearrange, but the best such structure that was found didn't come out stable: it has 6 O at 1.93 to 2.33 Å, where Ta had 6 O at 1.89 to 2.14 Å, and lies 0.3 Å off the site, and one O atom has moved 1.1 Å off its site.", "At a charge of −1 the defect can capture an electron from the conduction-band bottom, which frees 4.29 eV. The atoms then move, by 2.1 amu^½ Å in mass-weighted distance, and give 1.17 eV to phonons, so the emission peaks at 3.12 eV. Of that relaxation, 0.32 eV is the correction for the cell's size, mostly for the ions' polarisation beyond it. The motion and its forces are only those within the cell. By the forces that set off that motion, the phonons' mean energy is 58 meV, and so the Huang–Rhys factor is 20. That makes the band 0.61 eV wide at half its height in the cold, and 0.68 eV at 300 K. The two states' parabolas cross 2.1 eV up, which is the classical barrier to capture without light. Any error in HSE06's gap passes into these energies. Stiff modes rule the phonons' mean energy, so the Huang–Rhys factor is a lower bound. The electron is taken from its band's edge, though by this method it first traps itself in this crystal, by 0.41 eV, which would lower the zero-phonon line by as much. In our tests in GaN, this method's emission peaks were 0.15 to 0.9 eV too low.", "A state at a charge of +1 isn't counted, since this method can't put a further, loosely held hole on the same footing as the trapped first one.", "By this method a hole also traps itself in the perfect crystal, by 0.59 eV, so no more than the rest of its depth binds it to the defect.", "O₂ is taken as no richer than at 1000 K and 1 bar, and all else is at 0 K. With the Fermi level near enough to the conduction-band bottom its energy is below zero, so it would form until it had pushed the Fermi level back.", "The level (+3/+2) lies inside r²SCAN's own valence band, and would leave the gap if it moved with that edge to HSE06's. By this method, the last hole at a charge of +3 is bound hardly more deeply, if at all, than one that traps itself in the perfect crystal, which gains 0.59 eV with its self-interaction avoided. So it may belong or pass to the host, and that charge may not be stable. This Sc has no valence electron left to give once the defect's charge is −2, so at +2 the further holes are on the host's atoms, some of which may have formed a new bond. Only the nearest neighbours are listed, so longer bonds may be left out. In such a compound of Ta, HSE06's gap may be too wide as well as too narrow, and the levels' depths err with it. The edges' error also passes into the formation energies of charged states, and of those with a shallow or localised carrier.", "With two or more holes, this defect may have a lower structure than the search found, since two O atoms can then bond, and not every pair was tried. So the values that this is likeliest to change aren't given, and the others are for the structures that were found.", "The remaining notes are on the crystal's structure and ground state.", "Learned potentials relaxed some other structures of this formula and put them higher, and DFT didn't calculate them, so one may still be lower."]}, "run_times": {"this_property": ["Our DFT code, r²SCAN single point, 10 runs: from 14 s (12 atoms, 72 k-points) to 78 s (96 atoms, 1 k-point, spin-polarised, charged cell) on 4 vCPUs, summing to 8.0 min.", "Our DFT code, HSE06 single point with band energies (12 atoms, 40 k-points, bands at 13 k-points): 68 s on 16 vCPUs (AMD EPYC).", "Our DFT code, r²SCAN single point with band energies, 2 runs (12 atoms, 144 k-points): 10 s (bands at 4 k-points) and 27 s (bands at 18 k-points) on 4 vCPUs.", "Our DFT code, r²SCAN DFPT Γ-point phonons, permittivity and Born charges with their ground state (12 atoms, 72 k-points, further k-points of its own for the field's response): 18 s on 16 vCPUs (AMD EPYC).", "pydefect, finite-size charge corrections, 59 runs: 2 to 9 s each on 4 vCPUs, summing to 2.7 min.", "Its runs, timed or not, include those on the perfect crystal, and any on an element, but not those behind its hull of competing phases."]}}